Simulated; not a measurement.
{"formula": "La2Pd3PtIn2", "space_group": "P3m1", "property": "Bader charges", "method": {"name": "r²SCAN, with Bader's analysis of the density", "program": "our DFT code", "known_error": "In our tests on over 100 crystals, our DFT code's and VASP's mean charges of an element differed by 0.01 e in the median, and by about 0.3 e at most, in perchlorates, where our DFT code's match a calculation with all the electrons."}, "notes": ["Sites are numbered by element in the order of the structure's list, and are given only where an element's atoms differ by 0.05 e or more.", "A Bader charge is not an oxidation state: in a salt it's usually smaller, and in an alloy it also counts how the atoms share the space.", "Our own script averages the atoms' charges, and gives any maximum of the density on a bond between two like atoms of a non-metal or metalloid to those atoms.", "Electrons between the atoms, as in an electride, count as an atom's unless the density has a maximum there.", "The values leave out spin–orbit coupling."], "structure": {"cell": {"a": 4.653, "c": 9.42}, "sites": [["La", "1a", 0, 0, 0], ["La", "1b", "1/3", "2/3", 0.4929], ["Pd", "1a", 0, 0, 0.3301], ["Pd", "1a", 0, 0, 0.6689], ["Pd", "1b", "1/3", "2/3", 0.8168], ["Pt", "1b", "1/3", "2/3", 0.1668], ["In", "1c", "2/3", "1/3", 0.2441], ["In", "1c", "2/3", "1/3", 0.7445]], "relaxed_in": "r²SCAN", "starting_structure": "a calculated one from the Open Quantum Materials Database"}, "values": {"mean_charges_e": {"La": 1.56, "Pd": -0.84, "Pt": -1.3, "In": 0.34}, "charges_of_unlike_sites_e": {"In1": 0.41, "In2": 0.27}, "mean_basin_volumes_Å3": {"La": 21.6, "Pd": 22.0, "Pt": 25.5, "In": 20.9}}, "ground_state": {"method": "r²SCAN", "program": "our DFT code", "energy_above_hull_meV_per_atom": 18, "magnetic_order": "none"}, "run_times": {"this_property": ["Our DFT code, r²SCAN single point with Bader charges (8 atoms, 576 k-points): 39 s on 4 vCPUs (AMD EPYC)."]}}